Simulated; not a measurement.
{"formula": "LiScHfS4", "space_group": "Imma", "property": "orbital make-up of the electronic states", "method": {"name": "r²SCAN, with Löwdin's projections of the states", "program": "our DFT code", "known_error": "In our tests on 61 crystals, our DFT code and VASP agreed within 0.05 eV on a centre and 1 point on a share nine times in ten, but another choice of orbitals often changes a share by 10 to 60% of itself, and typically moves a centre by 0.1 eV, or by 0.3 for an early metal's d and 0.7 for a metal's p."}, "notes": ["Our DFT code projects the states on free atoms' orbitals, made orthogonal by Löwdin's method, and our own script averages over energy, so counts and shares are approximate.", "A shell's centre is the mean energy of the middle 80% of its filled states, over all its element's atoms, and its marks are the means around their 10% and 90% points. Its count includes its share of the bonds, so a formally empty shell has one too.", "Energies are from the valence-band top, and states are counted down to −17 eV. A shell may have gaps between its marks, so its centre is a mean and needn't be a level. Weight in a distant band can pull a mark far out, and the centre too.", "The shares of the highest filled and the lowest empty state are means over any states that are degenerate with them. Those within 0.3 eV can differ, since a flatter band nearby can outweigh that state.", "The rest of the states lies in shells that aren't named, such as most elements' outer s, or in no orbital, as between the atoms. Most metals' empty p shells aren't projected on, so their neighbours' counts and shares take in part of that weight.", "The d shell of Sc is wide enough to take in part of the neighbours' states, so its weight in the filled states can be too high.", "These states are calculated without spin–orbit coupling, which would split Hf 5d.", "The remaining notes are on the crystal's structure and ground state.", "The gap in r²SCAN is typically 20 to 30% too narrow, by our tests."], "values": {"filled_shells": {"Sc 3d": {"electrons_per_atom": 1.6, "centre_eV": null, "lower_mark_eV": null, "upper_mark_eV": -1.1}, "Hf 5d": {"electrons_per_atom": 2.5, "centre_eV": null, "lower_mark_eV": null, "upper_mark_eV": -1.7}, "S 3p": {"electrons_per_atom": 4.8, "centre_eV": -2.09, "lower_mark_eV": -3.6, "upper_mark_eV": -0.7}}, "shares_within_0.3_eV_of_the_valence_band_top_percent": {"S 3p": 95, "Sc 3d": 2, "Hf 5d": 2, "the rest": 2}, "shares_within_0.3_eV_of_the_conduction_band_bottom_percent": {"Hf 5d": 55, "Sc 3d": 32, "S 3p": 7, "the rest": 6}, "shares_of_the_highest_filled_state_percent": {"S 3p": 99, "the rest": 1}, "shares_of_the_lowest_empty_state_percent": {"Hf 5d": 58, "Sc 3d": 32, "S 3p": 4, "the rest": 5}}, "structure": {"cell": {"a": 7.458, "b": 7.504, "c": 10.598}, "sites": [["Li", "4e", 0, 0.25, 0.6198], ["Sc", "4a", 0, 0, 0], ["Hf", "4c", 0.25, 0.25, 0.25], ["S", "8h", 0, 0.0162, 0.2455], ["S", "8i", 0.2365, 0.25, 0.0112]], "relaxed_in": "r²SCAN", "starting_structure": "a calculated one from the Alexandria database"}, "ground_state": {"method": "r²SCAN", "program": "our DFT code", "energy_above_hull_meV_per_atom": 0, "magnetic_order": "none"}, "notes_on_the_results": {"notes": ["Part of Sc 3d lies far down, among the s bands, which pull its lower mark down to −9.0 eV, and can pull its centre too, which comes out at −2.53 eV, so neither is given as a value.", "Part of Hf 5d lies far down, among the s bands, which pull its lower mark down to −11.5 eV, and can pull its centre too, which comes out at −3.65 eV, so neither is given as a value."]}, "run_times": {"this_property": ["Our DFT code, r²SCAN single point with density of states (14 atoms, 5×5×5 k-mesh, 11×11×11 k-mesh for the density of states): 29 s on 16 vCPUs (AMD EPYC)."]}}